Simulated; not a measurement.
{"material": "Al(111) on ZrSi(210) (FeB structure)", "family": "metal films on silicides and a germanide", "design": {"metal": "Al(111)", "substrate": "ZrSi(210)"}, "interface": "Al(111) on ZrSi(210) (FeB structure)", "metal_structure": "fcc", "model": "A clean film on a clean face, at 0 K. It is strained to a common cell with at least six of its atoms to a layer, and never to a smaller one or a multiple of that, even where the two lattices match, so it usually meets the face at many different sites. The work of adhesion is the work to part them, or twice the metal's surface energy if that is less. The contact angle follows from it by the Young–Dupré equation.", "method": "r²SCAN+rVV10 with PAW at 450 eV, in the DFT code. The learned potential PET-MAD searched for the face's reconstruction and the film's placing, and DFT relaxed the lowest that it found, with the ceramic's lower half held and the film's outer layers rigid. There is no dipole correction. Each material's crystal and surface energy, and an insulator's band edges, were calculated once beforehand, and aren't among this design's timed runs.", "check_against_measurements": {"summary": "No measurement of wetting was found for these crystals, so the values are unchecked. On insulating oxides and halides, the same method's changes were 0.73 J/m² off, against 0.84 for predicting none.", "properties": {}}, "work_of_adhesion_J_per_m2": 2.06, "work_to_part_J_per_m2": 2.32, "work_to_part_before_sides_relax_J_per_m2": 2.57, "work_to_part_by_PET_MAD_J_per_m2": 2.11, "given_back_as_sides_relax_J_per_m2": {"film": 0.16, "ceramic": 0.09}, "contact_angle_degrees": 0, "metal_surface_energy_J_per_m2": 1.03, "ceramic_surface_energy_mean_of_both_faces_J_per_m2": 1.79, "first_layer_above_highest_ceramic_atom_angstrom": 2.02, "first_layer_to_nearest_ceramic_atom": {"Al–Si": {"least_angstrom": 2.61, "mean_angstrom": 2.73, "film_atoms": 8, "film_atoms_near_the_least": 8, "near_means_within_angstrom": 0.35}, "Al–Zr": {"least_angstrom": 2.89, "mean_angstrom": 2.94, "film_atoms": 8, "film_atoms_near_the_least": 8, "near_means_within_angstrom": 0.35}}, "in_the_top_angstrom_of_a_cell_of_the_bare_face": "4 Si and 4 Zr", "area_angstrom2": 54.7, "film_principal_strains": [0.0547, -0.0595], "angle_as_laid_between_film_shortest_in_plane_bond_and_face_shortest_repeat_degrees": 0.0, "k_mesh": [5, 3, 1], "crystals": ["ZrSi is indexed in Pnma, with a = 6.993 Å, b = 3.785 Å, c = 5.306 Å, as DFT relaxed it. It started from the Materials Project's entry mp-893, which PET-MAD relaxed first."], "structure_relaxed_by_PET_MAD": {"cell_angstrom": [[0.0, 5.306, 0.0], [-10.306, 0.0, 0.0], [0.0, 0.0, 28.684]], "elements": ["Si", "Si", "Zr", "Zr", "Zr", "Zr", "Si", "Si", "Si", "Si", "Zr", "Zr", "Zr", "Zr", "Si", "Si", "Si", "Si", "Zr", "Zr", "Zr", "Zr", "Si", "Si", "Si", "Si", "Zr", "Zr", "Zr", "Zr", "Si", "Si", "Al", "Al", "Al", "Al", "Al", "Al", "Al", "Al", "Al", "Al", "Al", "Al", "Al", "Al", "Al", "Al", "Al", "Al", "Al", "Al", "Al", "Al", "Al", "Al", "Al", "Al", "Al", "Al", "Al", "Al", "Al", "Al"], "positions_angstrom": [[-3.272, 1.898, 5.5], [-8.425, 0.754, 5.5], [-0.593, 2.005, 5.85], [-5.746, 0.648, 5.85], [-2.663, 4.64, 6.326], [-7.816, 3.319, 6.326], [-5.083, 3.349, 6.205], [-10.236, 4.609, 6.206], [-6.059, 1.963, 8.141], [-0.906, 0.69, 8.142], [-3.336, 1.999, 8.307], [-8.488, 0.654, 8.307], [-5.422, 4.644, 8.825], [-0.268, 3.316, 8.825], [-7.848, 3.38, 8.988], [-2.694, 4.579, 8.988], [-8.781, 1.918, 10.712], [-3.628, 0.74, 10.711], [-6.056, 2.01, 10.88], [-0.903, 0.645, 10.879], [-8.11, 4.637, 11.423], [-2.954, 3.326, 11.426], [-0.234, 3.336, 11.554], [-5.387, 4.629, 11.553], [-6.355, 0.735, 13.343], [-1.2, 1.924, 13.346], [-8.801, 1.913, 13.471], [-3.647, 0.742, 13.472], [-0.558, 4.601, 13.95], [-5.711, 3.365, 13.946], [-3.001, 3.432, 14.179], [-8.154, 4.531, 14.179], [-6.91, 4.158, 16.445], [-14.538, 2.333, 16.218], [-12.064, 3.814, 16.449], [-9.542, 2.95, 16.151], [-6.925, 6.825, 15.943], [-14.692, 5.017, 16.151], [-12.079, 6.449, 15.946], [-9.384, 5.634, 16.217], [-7.902, 5.403, 18.599], [-15.552, 3.949, 18.633], [-13.0, 5.27, 18.507], [-10.394, 4.042, 18.632], [-7.851, 2.716, 18.503], [-15.638, 6.585, 18.478], [-13.06, 2.584, 18.602], [-10.486, 6.711, 18.471], [-8.795, 6.648, 20.881], [-6.219, 5.321, 20.881], [-13.948, 6.648, 20.881], [-11.372, 5.321, 20.881], [-8.795, 3.995, 20.881], [-6.219, 2.668, 20.881], [-13.948, 3.995, 20.881], [-11.372, 2.668, 20.881], [-7.077, 3.995, 23.184], [-14.807, 2.668, 23.184], [-12.23, 3.995, 23.184], [-9.654, 2.668, 23.184], [-7.077, 6.648, 23.184], [-14.807, 5.321, 23.184], [-12.23, 6.648, 23.184], [-9.654, 5.321, 23.184]]}, "structure_relaxed_by_DFT": {"cell_angstrom": [[0.0, 5.306, 0.0], [-10.306, 0.0, 0.0], [0.0, 0.0, 28.684]], "elements": ["Si", "Si", "Zr", "Zr", "Zr", "Zr", "Si", "Si", "Si", "Si", "Zr", "Zr", "Zr", "Zr", "Si", "Si", "Si", "Si", "Zr", "Zr", "Zr", "Zr", "Si", "Si", "Si", "Si", "Zr", "Zr", "Zr", "Zr", "Si", "Si", "Al", "Al", "Al", "Al", "Al", "Al", "Al", "Al", "Al", "Al", "Al", "Al", "Al", "Al", "Al", "Al", "Al", "Al", "Al", "Al", "Al", "Al", "Al", "Al", "Al", "Al", "Al", "Al", "Al", "Al", "Al", "Al"], "positions_angstrom": [[-3.272, 1.898, 5.5], [-8.425, 0.754, 5.5], [-0.593, 2.005, 5.85], [-5.746, 0.648, 5.85], [-2.663, 4.64, 6.326], [-7.816, 3.319, 6.326], [-5.083, 3.349, 6.205], [-10.236, 4.609, 6.206], [-6.059, 1.963, 8.141], [-0.906, 0.69, 8.142], [-3.336, 1.999, 8.307], [-8.488, 0.654, 8.307], [-5.422, 4.644, 8.825], [-0.268, 3.316, 8.825], [-7.848, 3.38, 8.988], [-2.694, 4.579, 8.988], [-8.828, 1.917, 10.706], [-3.675, 0.737, 10.706], [-6.105, 1.992, 10.891], [-0.952, 0.664, 10.891], [-8.179, 4.638, 11.408], [-3.026, 3.324, 11.409], [-0.299, 3.347, 11.545], [-5.452, 4.616, 11.545], [-6.423, 0.709, 13.34], [-1.27, 1.948, 13.339], [-8.876, 1.917, 13.442], [-3.723, 0.742, 13.441], [-0.641, 4.627, 13.909], [-5.795, 3.336, 13.908], [-3.081, 3.44, 14.158], [-8.234, 4.525, 14.159], [-6.985, 4.146, 16.416], [-14.608, 2.369, 16.213], [-12.139, 3.823, 16.416], [-9.613, 2.924, 16.124], [-7.0, 6.812, 15.977], [-14.768, 5.047, 16.122], [-12.153, 6.462, 15.975], [-9.456, 5.603, 16.212], [-7.896, 5.389, 18.606], [-15.563, 3.958, 18.595], [-13.052, 5.272, 18.498], [-10.411, 4.021, 18.594], [-7.899, 2.708, 18.501], [-15.65, 6.603, 18.501], [-13.049, 2.591, 18.608], [-10.498, 6.684, 18.499], [-8.78, 6.645, 20.859], [-6.204, 5.318, 20.859], [-13.933, 6.645, 20.859], [-11.357, 5.318, 20.859], [-8.78, 3.992, 20.859], [-6.204, 2.665, 20.859], [-13.933, 3.992, 20.859], [-11.357, 2.665, 20.859], [-7.062, 3.992, 23.162], [-14.792, 2.665, 23.162], [-12.216, 3.992, 23.162], [-9.639, 2.665, 23.162], [-7.062, 6.645, 23.162], [-14.792, 5.318, 23.162], [-12.216, 6.645, 23.162], [-9.639, 5.318, 23.162]]}, "work_of_adhesion_is_capped": "The calculated work to part is larger than the metal's own work of cohesion, so the work of adhesion is the latter. The work to part is the interface's, and a margin of under about 0.1 J/m² doesn't settle which would break first.", "run_times": ["search of a film's placings with PET-MAD (64 atoms): 47 s on 16 vCPUs (Intel Xeon).", "r²SCAN+rVV10 relaxation of a slab, 5 runs (32 to 64 atoms): 30 to 69 s each on 16 vCPUs (AMD EPYC)."]}